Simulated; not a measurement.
{"formula": "Cs2Rb3KH6", "space_group": "C2/m", "property": "orbital make-up of the electronic states", "method": {"name": "r²SCAN+rVV10, with Löwdin's projections of the states", "program": "our DFT code", "known_error": "In our tests on 61 crystals, our DFT code and VASP agreed within 0.05 eV on a centre and 1 point on a share nine times in ten, but another choice of orbitals often changes a share by 10 to 60% of itself, and typically moves a centre by 0.1 eV, or by 0.3 for an early metal's d and 0.7 for a metal's p."}, "notes": ["Our DFT code projects the states on free atoms' orbitals, made orthogonal by Löwdin's method, and our own script averages over energy, so counts and shares are approximate.", "A shell's centre is the mean energy of the middle 80% of its filled states, over all its element's atoms, and its marks are the means around their 10% and 90% points. Its count includes its share of the bonds, so a formally empty shell has one too.", "Energies are from the valence-band top, and states are counted down to −12 eV, or −17 for Cs 5p, Rb 4p and K 3p. A shell may have gaps between its marks, so its centre is a mean and needn't be a level. Weight in a distant band can pull a mark far out, and the centre too.", "The shares of the highest filled and the lowest empty state are means over any states that are degenerate with them. Those within 0.3 eV can differ, since a flatter band nearby can outweigh that state.", "The empty d shell of Cs isn't projected on, so the other atoms' shares take in part of that weight.", "These states are calculated without spin–orbit coupling, which would split Cs 5p and Rb 4p.", "The remaining notes are on the crystal's structure and ground state.", "The gap in r²SCAN+rVV10 is typically 20 to 30% too narrow, by our tests."], "caution": "Some of these results are doubtful; see the notes after them.", "values": {"filled_shells": {"Cs 5p": {"electrons_per_atom": 6.0, "centre_eV": -8.27, "lower_mark_eV": -8.6, "upper_mark_eV": -8.0}, "Rb 4p": {"electrons_per_atom": 6.0, "centre_eV": -10.64, "lower_mark_eV": -10.8, "upper_mark_eV": -10.5}, "K 3p": {"electrons_per_atom": 6.0, "centre_eV": -13.41, "lower_mark_eV": -13.5, "upper_mark_eV": -13.4}, "H 1s": {"electrons_per_atom": 1.6, "centre_eV": -0.59, "lower_mark_eV": -1.1, "upper_mark_eV": -0.3}}, "shares_within_0.3_eV_of_the_valence_band_top_percent": {"H 1s": 88, "the rest": 12}, "shares_within_0.3_eV_of_the_conduction_band_bottom_percent": {"H 1s": 3, "the rest": 97}, "shares_of_the_highest_filled_state_percent": {"H 1s": 93, "the rest": 7}, "shares_of_the_lowest_empty_state_percent": {"the rest": 100}}, "structure": {"cell": {"a": 18.569, "b": 4.235, "c": 8.548, "beta": 103.29}, "sites": [["Cs", "4i", 0.3324, 0, 0.167], ["Rb", "2a", 0, 0, 0], ["Rb", "4i", 0.3351, 0, 0.6619], ["K", "2c", 0, 0, 0.5], ["H", "4i", 0.1609, 0, 0.0955], ["H", "4i", 0.1618, 0, 0.571], ["H", "4i", 0.4976, 0, 0.7368]], "relaxed_in": "r²SCAN+rVV10", "starting_structure": "a calculated one from the Alexandria database"}, "ground_state": {"method": "r²SCAN+rVV10", "program": "our DFT code", "energy_above_hull_meV_per_atom": 13, "magnetic_order": "none"}, "notes_on_the_results": {"notes": ["The highest energy at which Cs 5p holds most of the states is −7.87 eV, and the next band begins 5.95 eV above that. The highest energy at which Rb 4p holds most of the states is −10.37 eV, and the next band begins 1.60 eV above that. The highest energy at which K 3p holds most of the states is −13.32 eV, and the next band begins 2.35 eV above that.", "The rest of the states lies in shells that aren't named, such as most elements' outer s, or in no orbital, as between the atoms. At the conduction-band bottom it is so large that the named shells are a poor description. Most metals' empty p shells aren't projected on, so their neighbours' counts and shares take in part of that weight."]}, "run_times": {"this_property": ["Our DFT code, r²SCAN+rVV10 single point with density of states (12 atoms, 108 k-points, 1,372-point k-mesh for the density of states): 66 s on 16 vCPUs (Intel Xeon)."]}}